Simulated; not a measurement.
{"formula": "LuThPd2", "space_group": "Amm2", "property": "relaxed structure and formation energy", "method": {"name": "r²SCAN", "program": "our DFT code", "known_error": "On alloys and other crystals with few anions or none in our tests, it missed measured formation enthalpies by 0.05 eV per atom and volumes by 1.5% on average. Its competing phases and elements may have used any of our builds. Put on one zero, their energies agreed within 0.13 meV per atom in nine of ten, but about one magnetic run in fifty ended in another state."}, "notes": ["A learned potential took the relaxation's first steps, and DFT finished it. No distortion of lower symmetry was looked for, except any that an order of spins or orbitals brings, so the crystal may be unstable against one.", "The values with spin–orbit coupling rest on a further run, with no atom moved. All the others leave it out. In our tests on ThN and ThTe, the coupling raised the formation energy by 0.01 eV per atom in our DFT code, but by 0.06 and 0.03 in VASP.", "The hull is built from a list of measured and predicted phases of these elements, in the same method. Most of those were relaxed by a learned potential and then loosely by DFT, which in a few left the potential's cell as it was.", "In our tests the cohesive energies of 22 transition metals missed by 0.4 eV per atom on average, and a compound carries its elements' errors in proportion.", "In our tests the cohesive energies of Th to Cm missed by up to 1 eV per atom.", "The states at the Fermi level are averaged over about 0.1 eV.", "A label such as Pd1 counts that element's sites, in the structure's order.", "The formation energy is relative to hcp Lu (ferromagnetic in r²SCAN, unlike the real metal; the moments lower that metal by about 25 meV per Lu atom), fcc Th and fcc Pd (ferromagnetic in r²SCAN, unlike the real metal; the moments lower that metal by about 10 meV per Pd atom).", "Thorium has no stable isotope, so this crystal is radioactive."], "values": {"formation_energy_eV_per_atom": -0.868, "energy_above_hull_meV_per_atom": 0, "cohesive_energy_eV_per_atom": 5.49, "band_gap_eV": 0.0, "states_at_fermi_level_per_eV_per_atom": 0.76, "unenhanced_sommerfeld_coefficient_mJ_per_K2_per_mol_of_atoms": 1.79, "density_g_per_cm3": 11.32, "volume_Å3_per_atom": 22.74, "magnetic_order": "none", "formation_energy_with_spin_orbit_eV_per_atom": -0.878, "band_gap_with_spin_orbit_eV": 0.0, "states_at_fermi_level_with_spin_orbit_per_eV_per_atom": 0.74, "dimensions_of_bonding": 3, "is_polar": true, "nearest_neighbours_Å": {"Th–Pd": 2.89, "Lu–Pd": 2.94}, "neighbours": {"Lu": "7 Pd (1 at 2.94, 4 at 3.00 and 2 at 3.02 Å), 6 Th (2 at 3.70 and 4 at 3.80 Å) and 2 Lu at 3.75 Å", "Th": "7 Pd (1 at 2.89, 4 at 3.01 and 2 at 3.06 Å), 6 Lu (2 at 3.70 and 4 at 3.80 Å) and 2 Th at 3.75 Å", "Pd1": "3 Lu (1 at 2.94 and 2 at 3.02 Å), 2 Pd at 2.95 Å and 4 Th at 3.01 Å", "Pd2": "3 Th (1 at 2.89 and 2 at 3.06 Å), 2 Pd at 2.95 Å and 4 Lu at 3.00 Å"}, "lowest_mixture_of_other_formulas": [{"formula": "ThPd", "space_group": "Pnma", "share_of_atoms": 0.5, "formation_energy_eV_per_atom": -0.765, "structure_is_from": "the Materials Project"}, {"formula": "LuPd", "space_group": "Pnma", "share_of_atoms": 0.5, "formation_energy_eV_per_atom": -0.948, "structure_is_by_analogy": true}], "energy_above_that_mixture_meV_per_atom": -11}, "structure": {"cell": {"a": 4.568, "b": 3.752, "c": 10.612}, "sites": [["Lu", "2a", 0, 0, 0], ["Th", "2b", 0.5, 0, 0.2747], ["Pd", "2a", 0, 0, 0.7234], ["Pd", "2b", 0.5, 0, 0.5473]], "relaxed_in": "r²SCAN", "before_relaxation": {"source": "a guess, made by putting other elements into another crystal's structure, and relaxing or resizing it with learned potentials", "space_group": "Amm2", "cell": {"a": 4.527, "b": 3.714, "c": 10.695}, "sites": [["Lu", "2a", 0, 0, 0], ["Th", "2b", 0.5, 0, 0.2761], ["Pd", "2a", 0, 0, 0.7232], ["Pd", "2b", 0.5, 0, 0.5465]]}}, "notes_on_the_results": {"notes": ["The LuPd in the mixture lies 7 meV per atom below a measured form, which is in space group Pm-3m (COD 1523057).", "Another structure of this formula, one from our own calculations in space group Pmma, lies 5 meV per atom below the crystal, which counts as a tie, and has nearly the same volume.", "The relaxed crystal is itself among the listed phases, one built by analogy with a form of SmThPd₂.", "No lower state came from starting with parallel or opposed spins."]}, "run_times": {"relaxation_and_ground_state": ["The learned potential PET-MAD, first guess at the structure, which DFT may not use (4 atoms): 10 s on 4 vCPUs (AMD EPYC).", "Our DFT code, r²SCAN single point, 11 runs: from 15 s (4 atoms, 420 k-points, light settings) to 68 s (8 atoms, 192 k-points, spin-polarised, light settings) on 4 vCPUs (Intel Xeon), summing to 7.5 min.", "Our DFT code, r²SCAN relaxation (4 atoms, 420 k-points, 6 steps): 36 s on 4 vCPUs (Intel Xeon).", "Our DFT code, r²SCAN relaxation (4 atoms, 2,352 k-points, 5 steps): 64 s on 16 vCPUs (Intel Xeon).", "Our DFT code, r²SCAN single point with band energies (4 atoms, 480 k-points, bands at 406 k-points): 43 s on 4 vCPUs (Intel Xeon).", "Our DFT code, r²SCAN single point with density of states (4 atoms, 1,944 k-points): 33 s on 16 vCPUs (Intel Xeon).", "Our DFT code, r²SCAN+SOC single point with density of states (4 atoms, 1,944 k-points): 67 s on 16 vCPUs (Intel Xeon).", "Together these used 80 vCPU-minutes."]}}